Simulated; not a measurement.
{"series": "Crystals of Ti with 2 ligands bound by 1 N, 1 ligand bound by 10 C", "what_changes": "the ligands, or the crystal's form", "about": "These values are gathered from the members' own records, and the series may have further members that aren't given here. A pair of members is compared in the methods that have both. The methods disagree on it if two put it in opposite orders, each by more than any stated margin, and it's otherwise too close to tell if one is within that margin. Signs are counted likewise. A percentage is null where the mean size is within the margin. Agreement between methods doesn't show that they're right.", "quantities": [{"quantity": "the static energy of sublimation, in kJ/mol", "methods_and_checks": ["Plane-wave PAW DFT in VASP 6.6.1, at 520 eV, without spin–orbit coupling. rev-vdW-DF2 relaxed the crystal, with its cell and in its starting symmetry unless a mode at Γ proved clearly unstable, and the free molecule. r²SCAN-D4, r²SCAN+rVV10 and, in all but the dearest crystals, PBE0-D4 are single points on those structures. The compound is taken to stay this crystal and to evaporate whole: melting, other crystal forms, the loss of a ligand and decomposition weren't calculated, so a value doesn't show that it can be sublimed. In a check against measurements, rev-vdW-DF2 met our marks for enthalpies and temperatures, but missed our mark for changes between like compounds. They're mostly halides, carbonyls, cyclopentadienyls and β-diketonates, with no amide or alkoxide. Some vibrations, single points and gases' shapes were redone after its first scores. On 69 measured crystals the enthalpy's mean error was 13% in rev-vdW-DF2, 13% in r²SCAN-D4, 19% in r²SCAN+rVV10 and 11% in PBE0-D4, with biases of +8%, +3%, +17% and +3%. Part of that is the measurements', as two of one compound differ by 13% on average, in the 39 that have several. In rev-vdW-DF2 the change between 92 like pairs was off by 14 kJ/mol (81% of its mean size), with the right sign in 40 of the 53 changes of 10 kJ/mol or more. On 29, the kelvins at which a measured pressure is reached were off by 8%, 12%, 8% and 12%, in that order of methods, and the pressures by a mean 1.0, 1.6, 1.0 and 1.7 powers of ten. For the 16 metal-organics, hypothetical packings included, log10 of the calculated pressure over the measured one averaged +1.2, +1.9, +0.1 and +2.4, and 9 M(acac)3's entropies of sublimation were 12 to 20% too high, which r²SCAN+rVV10's high enthalpies offset. Hypothetical packings were off by 24% in 25 enthalpies and 15% in 6 temperatures, in rev-vdW-DF2. The worst temperature, ZrBr4's, was off by -44%."], "members": [{"member": "Ti(C13H14Si)(NMe2)2 (C13H14Si is c1c[cH-]c([Si]2(c3cc[cH-]c3)CCC2)c1; NMe2 is C[N-]C) in P-1, hypothetical, packed as its analogue in COD 4077259", "rev-vdW-DF2": 128.4, "r²SCAN-D4": 111.2, "r²SCAN+rVV10": 131.7, "PBE0-D4": 105.0}, {"member": "Ti(C14H18Si2)(NEt2)2 (C14H18Si2 is C[Si]1(C)c2ccc[c-]2[Si](C)(C)c2ccc[c-]21; NEt2 is CC[N-]CC) in P2_1/c, hypothetical, packed as its analogue in COD 4077258", "note": "In the gas Ti–C is over 6% from the crystal's length, so the molecule's own bonding changes as it leaves.", "rev-vdW-DF2": 120.0, "r²SCAN-D4": 97.8, "r²SCAN+rVV10": 123.1, "PBE0-D4": 89.3}], "agreement": {"margin": 2.0, "all methods": {"on_each_member's_sign": {"agree": 2, "disagree": 0}, "on_each_pair's_order": {"agree": 1, "disagree": 0}}, "r²SCAN-D4 against rev-vdW-DF2": {"on_each_member's_sign": {"agree": 2, "disagree": 0}, "on_each_pair's_order": {"agree": 1, "disagree": 0}, "mean_difference": -19.7, "mean_absolute_difference_as_percent_of_the_mean_size": 15.9, "mean_absolute_difference_in_changes_between_members_as_percent_of_their_mean_size": 59.5}, "r²SCAN+rVV10 against rev-vdW-DF2": {"on_each_member's_sign": {"agree": 2, "disagree": 0}, "on_each_pair's_order": {"agree": 1, "disagree": 0}, "mean_difference": 3.2, "mean_absolute_difference_as_percent_of_the_mean_size": 2.6, "mean_absolute_difference_in_changes_between_members_as_percent_of_their_mean_size": 2.4}, "PBE0-D4 against rev-vdW-DF2": {"on_each_member's_sign": {"agree": 2, "disagree": 0}, "on_each_pair's_order": {"agree": 1, "disagree": 0}, "mean_difference": -27.1, "mean_absolute_difference_as_percent_of_the_mean_size": 21.8, "mean_absolute_difference_in_changes_between_members_as_percent_of_their_mean_size": 86.9}}}]}